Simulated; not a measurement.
{"formula": "RaTc2O8", "space_group": "C2/m", "property": "relaxed structure and formation energy", "method": {"name": "r²SCAN", "program": "dft", "known_error": "On oxides and halides in our tests, it missed measured formation enthalpies by 0.07 eV per atom and volumes by 1% on average."}, "notes": ["A learned potential took the relaxation's first steps, and DFT finished it. No distortion of lower symmetry was looked for, except any that an order of spins or orbitals brings, so the crystal may be unstable against one.", "The values with spin–orbit coupling rest on a further run, with no atom moved. All the others leave it out.", "The hull is built from a list of measured and predicted phases of these elements, in the same method. Most of those were relaxed by a learned potential and then loosely by DFT, which in a few left the potential's cell as it was.", "In our tests the cohesive energies of 22 transition metals missed by 0.4 eV per atom on average, and a compound carries its elements' errors in proportion.", "The density takes Tc's mass number as 98.", "A label such as O1 counts that element's sites, in the structure's order.", "The formation energy is relative to bcc Ra, hcp Tc and O₂ molecules.", "Our list of phases has no other structure of this formula, so none was compared.", "Nearly all the compounds of Ra from which the hull is built are copies of like elements' compounds, so a missing competing phase is likelier than usual.", "The gap in r²SCAN is typically 20 to 30% too narrow, by our tests."], "structure": {"cell": {"a": 7.468, "b": 7.812, "c": 7.496, "beta": 120.54}, "sites": [["Ra", "2a", 0, 0, 0], ["Tc", "4i", 0.3858, 0, 0.695], ["O", "4i", 0.1889, 0, 0.7463], ["O", "4i", 0.2826, 0, 0.4316], ["O", "8j", 0.0385, 0.3226, 0.8083]], "relaxed_in": "r²SCAN", "before_relaxation": {"source": "a guess, made by putting other elements into another crystal's structure, with its cell estimated from like compounds, by learned potentials and a fit to DFT's volumes", "space_group": "C2/m", "cell": {"a": 7.583, "b": 7.681, "c": 7.441, "beta": 120.12}, "sites": [["Ra", "2a", 0, 0, 0], ["Tc", "4i", 0.3893, 0, 0.6957], ["O", "4i", 0.2043, 0, 0.7622], ["O", "4i", 0.2775, 0, 0.4289], ["O", "8j", 0.0411, 0.3185, 0.8027]]}}, "values": {"formation_energy_eV_per_atom": -1.965, "energy_above_hull_meV_per_atom": 0, "cohesive_energy_eV_per_atom": 5.3, "band_gap_eV": 3.62, "gap_is_direct": false, "least_direct_gap_eV": 3.74, "density_g_per_cm3": 4.85, "volume_Å3_per_atom": 17.12, "magnetic_order": "none", "formation_energy_with_spin_orbit_eV_per_atom": -1.964, "band_gap_with_spin_orbit_eV": 3.62, "least_direct_gap_with_spin_orbit_eV": 3.74, "dimensions_of_bonding": 3, "is_polar": false, "nearest_neighbours_Å": {"Tc–O": 1.7, "Ra–O": 2.83}, "neighbours": {"Ra": "12 O at 2.83 to 3.29 Å [distorted RaO₁₂ icosahedron]", "Tc": "4 O (1 at 1.70 and 3 at 1.72 Å) [TcO₄ tetrahedron]", "O1": "1 Tc at 1.70 Å and 1 Ra at 2.89 Å", "O2": "1 Tc at 1.72 Å and 1 Ra at 2.83 Å", "O3": "1 Tc at 1.72 Å and 2 Ra at 2.99 and 3.29 Å"}, "shortest_distances_of_other_pairs_Å": {"Ra–Tc": 3.95, "Tc–Tc": 3.99}, "lowest_mixture_of_other_formulas": [{"formula": "RaTcO4", "space_group": "I4_1/a", "share_of_atoms": 0.545, "formation_energy_eV_per_atom": -2.205, "structure_is_by_analogy": true}, {"formula": "Tc2O7", "space_group": "Pbca", "share_of_atoms": 0.409, "formation_energy_eV_per_atom": -1.381, "structure_is_from": "the Materials Project"}, {"formula": "O2", "space_group": "C2/m", "share_of_atoms": 0.045, "formation_energy_eV_per_atom": -0.028, "structure_is_from": "the Materials Project"}], "energy_above_that_mixture_meV_per_atom": -197}, "notes_on_the_results": {"notes": ["Through its 12 O, Ra shares edges with 4 Ra and 2 Tc, and corners with 8 Tc. Through its 4 O, Tc shares an edge with 1 Ra, and corners with 4 Ra.", "The relaxed crystal is itself among the listed phases, one built by analogy with a form of BaTc₂O₈.", "Technetium and radium have no stable isotopes, so this crystal is radioactive.", "No moments survive from a start with parallel spins.", "The band gap is indirect, from the zone-boundary point k = (0.5, 0.5, −0.5) to the zone-boundary point k = (0.5, 0.5, 0). The least direct gap lies at a point near k = (0.51, 0.58, −0.18). Here k is in the reciprocal axes of the conventional cell."]}, "run_times": {"relaxation_and_ground_state": ["The learned potential PET-MAD, first guess at the structure, which DFT may not use (11 atoms): 16 s on 4 vCPUs (Intel Xeon).", "r²SCAN single point, 3 runs (11 atoms): from 12 s (32 k-points) to 38 s (243 k-points) on 4 vCPUs (Intel Xeon), summing to 86 s.", "r²SCAN relaxation (11 atoms, 45 k-points, 8 steps): 54 s on 4 vCPUs (Intel Xeon).", "r²SCAN single point with band energies (11 atoms, 45 k-points, bands at 110 k-points): 4 s on 16 vCPUs (AMD EPYC).", "r²SCAN single point with band energies, 2 runs (11 atoms, 45 k-points): 9 s (bands at 15 k-points) and 17 s (bands at 55 k-points) on 4 vCPUs (Intel Xeon).", "r²SCAN+SOC single point with band energies (11 atoms, 32 k-points, bands at 13 k-points): 14 s on 16 vCPUs (Intel Xeon).", "Together these used 17 vCPU-minutes."]}}